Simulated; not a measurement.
{"formula": "Hf2Co2Ir", "space_group": "P4/mbm", "property": "Mössbauer parameters", "of": {"nucleus": "193Ir"}, "method": {"name": "r²SCAN", "program": "dft", "known_error": "These runs use the DFT code's usual PAW data, as the ground state did."}, "notes": ["The hyperfine field rests on the calculated magnetic order, leaves out its orbital and dipolar parts, which can be as large, and isn't given as a value. It has hardly been tested at this nucleus, and may be several times off.", "Spin–orbit coupling is left out, which can move the gradients at and beside Hf and Ir. In our tests it moved some heavy elements' by next to nothing, and Bi's in Bi₂Se₃ by over half.", "The gradients are those of the magnetic state, whose order, uneven filling of the orbitals or slight distortion can give a site a gradient or an asymmetry that the structure's symmetry forbids.", "The remaining notes are on the crystal's structure and ground state.", "r²SCAN puts the magnetic metals Cr, Fe and Co too low in energy beside many of their compounds, so one that has been made can seem unstable, most of all where that element is among its competing phases.", "r²SCAN can give a metal moments that are too large, or that the real one lacks, and can choose the wrong order."], "caution": "The crystal's structure or ground state is in some doubt; see the notes after the results.", "values": {"sites": {"Ir": {"isomer_shift_mm_per_s": 0.52, "quadrupole_splitting_mm_per_s": 3.24, "Vzz_1e21_V_per_m2": 21.0, "asymmetry": 0, "Vzz_axis": "along c", "contact_hyperfine_field_T": null}}}, "structure": {"cell": {"a": 6.84, "c": 3.232}, "sites": [["Hf", "4g", 0.1862, 0.6862, 0], ["Co", "4h", 0.3839, 0.8839, 0.5], ["Ir", "2b", 0, 0, 0.5]], "relaxed_in": "r²SCAN", "starting_structure": "a calculated one from the Alexandria database"}, "ground_state": {"method": "r²SCAN", "program": "dft", "energy_above_hull_meV_per_atom": 173, "magnetic_order": "antiferromagnetic", "kind_of_order_is_decided_in_this_method": false}, "notes_on_the_results": {"notes": ["The parameters are for atoms at rest. Velocities are for the γ ray of 73 keV. The splitting has the sign of eQVzz, for the ground level's tabulated quadrupole moment Q of +751 mb (Stone, IAEA, INDC(NDS)-0833, 2021).", "At Ir the calculation gives a contact hyperfine field of zero.", "By Löwdin's projections in the DFT code, Ir's d orbitals hold 8.02 electrons, and dxy + dx²−y² − (dxz + dyz)/2 − dz² is −0.01, with z along the axis of Vzz. These counts move charge from anions to cations, so they compare only between sites with like neighbours, and to about 0.03 electron. A positive imbalance makes Vzz more positive, but uneven p orbitals, which aren't counted, often outweigh it.", "The isomer shift is against Ir metal, from the density at the nucleus by a straight line that is fitted to the measured shifts of 7 sites. So few sites make the known error itself unsure, and five of them are complex ions, which we calculated in salts of our own choice.", "The remaining notes are on the crystal's structure and ground state.", "The magnetic order is undecided, since the lowest states are too close to rank with confidence."]}, "run_times": {"this_property": ["r²SCAN single point with electric field gradients (10 atoms, 2,600 k-points, spin-polarised): 4.5 min on 16 vCPUs (Intel Xeon).", "r²SCAN single point with electric field gradients on a coarser k-mesh as a check (10 atoms, 1,200 k-points, spin-polarised): 2.9 min on 16 vCPUs (Intel Xeon).", "r²SCAN single point (10 atoms, 550 k-points, spin-polarised): 86 s on 16 vCPUs (Intel Xeon).", "Together these used 2.4 vCPU-hours."]}}